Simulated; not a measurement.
{"formula": "Rb4(O2)3", "space_group": "Fdd2", "property": "magnetic moments under pressure", "method": {"name": "r²SCAN, from cells of slightly less and more volume with the shape and atoms relaxed, at 0 K", "program": "dft", "known_error": "In our tests of r²SCAN on three strongly magnetic metals, the net moment's fall with pressure was within 12% of the measured one in two of them, but three times too small in YFe₂, and in 29 crystals whose d ln m/d ln V was 1 or more, another meta-GGA found no magnetic order in half, and typically differed by a factor of two in the rest."}, "notes": ["The remaining notes are on the crystal's structure and ground state.", "r²SCAN can give a metal moments that are too large, or that the real one lacks, and can choose the wrong order."], "caution": "The crystal's structure or ground state is in some doubt; see the notes after the results.", "values": {"log_moment_slope_with_log_volume": 0.06, "hydrostatic_bulk_modulus_GPa": 26.3}, "structure": {"cell": {"a": 11.68, "b": 14.328, "c": 9.551}, "sites": [["Rb", "16b", 0.046, 0.1298, 0], ["Rb", "16b", 0.104, 0.3998, 0.8867], ["O", "8a", 0, 0, 0.6168], ["O", "8a", 0, 0, 0.7626], ["O", "16b", 0.0285, 0.2434, 0.2609], ["O", "16b", 0.0927, 0.2167, 0.3749]], "relaxed_in": "r²SCAN", "starting_structure": "a calculated one from the Materials Project"}, "ground_state": {"method": "r²SCAN", "program": "dft", "energy_above_hull_meV_per_atom": 0, "magnetic_order": "ferromagnetic", "kind_of_order_is_decided_in_this_method": false}, "notes_on_the_results": {"notes": ["With 2% less and more volume (steps of 0.02 in ln V), and the shape and atoms relaxed, in the same magnetic order, the pressure changes by +0.56 and −0.50 GPa, which is a bulk modulus of 26.3 GPa. Each 1% of volume changes a by 0.51%, b by 0.32% and c by 0.17%.", "The integral of the spin density's size, which is 0.22 μB per atom, changes by −0.12% when squeezed and by +0.12% when stretched, so d ln m/d ln V is 0.06. The net moment doesn't change.", "The remaining notes are on the crystal's structure and ground state.", "The crystal's relaxation began in space group I-42d with 20 atoms in the primitive cell, and didn't keep that symmetry.", "The magnetic order is undecided, since an order that lay near or below parallel spins in rougher runs has no final run on this structure.", "The crystal's O₂ or O₃ groups have unpaired electrons, which r²SCAN spreads into a band. The superoxides of K, Rb and Cs are really insulators (Kováčik et al., 2012, arXiv:1206.1423), and this crystal may well be one too."]}, "run_times": {"this_property": ["r²SCAN relaxation in a fixed cell, 9 runs (40 atoms, 147 k-points, spin-polarised): from 2.9 min (2 steps) to 16 min (5 steps) on 16 vCPUs, summing to 79 min."]}}